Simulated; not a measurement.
{"formula": "CuInS2", "space_group": "I-42d", "property": "sound speeds, the Debye temperature, and rough estimates of the thermal conductivity", "method": {"name": "Christoffel's equation for sound, starting from the crystal as relaxed in rev-vdW-DF2", "program": "VASP 6.6.1", "run_in": "rev-vdW-DF2", "by_quantity": ["Debye temperature, longitudinal speed of sound, transverse speed of sound: rev-vdW-DF2, from the elastic constants"], "in_general": "The elastic constants, from strained cells in the ground state's own method, give the speeds and the Debye temperature. Cahill's model gives the conductivity of a glass, and Slack's formula a rough one for the crystal, with no scattering calculated and the anharmonicity guessed from Poisson's ratio. In our test on 51 measured crystals, with r²SCAN's elastic constants, Slack's was typically off by a factor of 2.6, either way. The ground state's own program gives the stresses. Our own scripts fit the elastic constants to them, and apply the published formulas."}, "values": {"longitudinal_sound_speed_of_a_polycrystal_in_km/s": 4.64, "shear_sound_speed_of_a_polycrystal_in_km/s": 2.28, "Debye_mean_of_the_sound_speeds_in_km/s": 2.53, "highest_sound_speed_in_any_direction_in_km/s": 4.96, "lowest_sound_speed_in_any_direction_in_km/s": 1.74, "acoustic_impedance_of_a_polycrystal_in_MRayl": 21.7, "Debye_temperature_from_the_elastic_constants_in_K": 271, "least_lattice_thermal_conductivity_at_300_K_by_Cahill's_model_in_W/(m_K)": 0.62, "lattice_thermal_conductivity_at_300_K_by_Slack's_formula_in_W/(m_K)": null}, "structure": {"cell": {"a": 5.544, "c": 11.177}, "sites": [["Cu", "4a", 0, 0, 0], ["In", "4b", 0, 0, 0.5], ["S", "8d", 0.2195, 0.25, 0.125]], "relaxed_in": "rev-vdW-DF2", "starting_structure": "a measured one from the Crystallography Open Database"}, "notes_on_the_results": {"notes": ["Sound, from the elastic constants by VASP's rev-vdW-DF2: in a polycrystal 4.64 km/s lengthwise and 2.28 in shear, from a bulk modulus of 68.3 GPa, a shear modulus of 24.4 GPa and a density of 4.69 g/cm³. Its acoustic impedance is 21.7 MRayl.", "The three waves' speeds in km/s are 4.30, 2.76 and 2.69 along a; 4.34, 2.76 and 2.76 along c. Over all directions they range from 1.74 to 4.96.", "Debye temperature: 271 K, from a mean speed of 2.53 km/s, which is over the single crystal's directions and weights the slowest waves most.", "Cahill's model gives 0.62 W/(m K) at 300 K for the conductivity that its lattice would have as a glass, which is roughly the least that it could have.", "In rev-vdW-DF2 it is a metal, whose electrons carry and scatter heat, so Slack's estimate is left out."]}, "run_times": {"this_calculation": ["The learned potential PET-OMat, finite-difference Hessian to precondition DFT's relaxation, 4 runs (8 atoms): 12 to 13 s each on 4 vCPUs (AMD EPYC), summing to 49 s.", "VASP, rev-vdW-DF2 relaxation in a fixed cell for the elastic constants, 4 runs (8 atoms, 12×12×12 k-mesh): from 11 min (3 steps) to 50 min (4 steps) on 16 vCPUs (AMD EPYC), summing to 1.8 h.", "Together these used 29 vCPU-hours."]}}